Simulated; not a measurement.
{"formula": "MnNbVO6", "space_group": "Cm", "property": "lattice thermal conductivity", "of": {"temperature_K": 600}, "method": {"name": "the phonons' Boltzmann equation with three-phonon, four-phonon and isotope scattering but none by spins, and wave-like tunnelling between branches, on forces from r²SCAN+U", "program": "The DFT code, phono3py 4.13 and FourPhonon 1.3, with our own scripts for the force constants", "known_error": "In our tests near 300 K, some in PBEsol, crystals that were too anharmonic for this method or had imaginary modes came out at 0.3 to 4 times the measured value."}, "notes": ["Nb and V are ordered here on sites with like surroundings, over which a real sample may mix them at random. The conductivity is the ordered model's. Scattering by disorder is left out, so the disordered alloy's may be several times lower, above all where it mixes unlike masses.", "The forces are those of the antiferromagnetic state that was calculated, at 0 K. Heat that the spins carry is left out, and so is their scattering of phonons. That scattering would lower the lattice's part, above all where the spins are disordered. In our test at 300 K, MnF₂, MnO and MnTe, and NiO and Fe₂O₃ with a U, came out at 0.7 to 1.4 times their measured conductivities, but Cr₂O₃ at 3.4 times.", "Wavevectors q are in the reciprocal axes of the conventional cell.", "The remaining notes are on the crystal's structure and ground state.", "In our tests on oxides of divalent Mn or Ni, the gap in r²SCAN with a U was mostly too narrow, by up to 1.8 eV.", "r²SCAN+U can choose the wrong magnetic order, or give one to a crystal that really has none."], "caution": "Some of these results are doubtful; see the notes after them.", "values": {"conductivity_W_per_m_K": null}, "structure": {"cell": {"a": 9.576, "b": 3.645, "c": 6.77, "beta": 114.39}, "sites": [["Mn", "2a", 0, 0, 0], ["Nb", "2a", 0.1835, 0, 0.6362], ["V", "2a", 0.8145, 0, 0.3481], ["O", "2a", 0.0184, 0, 0.7059], ["O", "2a", 0.3053, 0, 0.4169], ["O", "2a", 0.3506, 0, 0.8943], ["O", "2a", 0.663, 0, 0.1104], ["O", "2a", 0.6942, 0, 0.5458], ["O", "2a", 0.9713, 0, 0.2912]], "relaxed_in": "r²SCAN+U (U = 1.7 eV on Mn and 1 eV on V)", "starting_structure": "a calculated one from the Open Quantum Materials Database"}, "ground_state": {"method": "r²SCAN+U", "program": "dft", "energy_above_hull_meV_per_atom": 36, "magnetic_order": "antiferromagnetic"}, "notes_on_the_results": {"notes": ["The conductivity isn't settled, since at 600 K the calculated widths of its phonons are on average 11.0% of their frequencies, and we trust this perturbation theory only up to 8%. The fitted force constants give no imaginary phonon.", "The solution itself came to 1.70 W/(m K), as a mean over directions. That and the figures below may be far off, and count as no values. In our tests, crystals that were too anharmonic mostly came out at 0.4 to 0.9 times their measured conductivities, but CuI at 4 times. The force constants were fitted to the forces in 78 randomly displaced supercells, with Born charges found by perturbation theory with PBEsol+U, on the crystal as relaxed in that, with a U of 3.9 eV on Mn and 2.4 eV on V.", "By direction, the solution came to 1.48 W/(m K) along a, 2.31 along b and 1.37 along c, and its principal values are 1.29, 1.49 and 2.31. The lowest lies 15° from the normal to a and b.", "The heat capacity is 3.17 MJ/(m³ K). In displacements as large as classical thermal motion's, the cubic forces are 21% of the harmonic ones. The strongest bonds set that figure, which says little of a loosely held atom. Over all the modes, most of which carry little heat, the phonons' widths are on average 11.0% of their frequencies. Four-phonon collisions make 19% of the scattering of those that carry the heat.", "Half of the heat is carried by phonons below 97 cm⁻¹, and nine tenths below 592, in a spectrum that reaches 903. Half is carried by free paths of over 1.2 nm, in modes that hold 2.4% of the heat capacity. Half is carried by phonons that are faster than 3.1 km/s, and half by those that live longer than 0.42 ps. These medians follow whichever modes still carry the heat, so more scattering can raise them.", "By frequency, in steps of 100 cm⁻¹ from zero, the shares of the heat are 51, 14, 7, 10, 4, 5 and 5%, with 5% above 700. By branch, counted from the lowest at each wavevector, the first 6 carry 16, 21, 16, 3, 2 and 3%, and the other 21 together 39%.", "These are the 8 modes with the largest shares of the heat on this mesh of 1,050 wavevectors, each with its number of equivalent wavevectors, its frequency, speed and lifetime, and their joint share: branch 1 at q = (1/5, 0, −1/7), ×2, 27 cm⁻¹, 3.1 km/s, 19 ps, 2.9%; branch 3 at q = (1/5, 0, −1/7), ×2, 52 cm⁻¹, 6.0 km/s, 4.6 ps, 2.6%; branch 2 at q = (1/5, 0, −1/7), ×2, 29 cm⁻¹, 3.9 km/s, 9.5 ps, 2.4%; branch 3 at q = (1/5, 0, 0), ×2, 49 cm⁻¹, 6.2 km/s, 3.3 ps, 1.9%; branch 3 at q = (0, 0, 1/7), ×2, 41 cm⁻¹, 5.3 km/s, 4.4 ps, 1.9%; branch 1 at q = (1/5, 0, 0), ×2, 22 cm⁻¹, 3.2 km/s, 11 ps, 1.7%; branch 3 at q = (1/5, 1/15, −1/7), ×4, 65 cm⁻¹, 5.6 km/s, 2.1 ps, 1.7%; branch 2 at q = (0, 1/15, 0), ×2, 21 cm⁻¹, 3.5 km/s, 10 ps, 1.5%. The modes nearest Γ also stand for the longer waves that the mesh misses, so their shares, and those of the lowest frequencies, depend on the mesh. The four-phonon rates are sampled at random, so the lifetime and share of a mode that is scattered mostly that way can be far off.", "It would be 14% higher without four-phonon scattering, the same with one isotope of each element, and 1% lower by relaxation times, which treat every collision as resisting the flow. Tunnelling between modes gives 46% of it, or 0.79 W/(m K), which is left out of the shares of the heat above. Our own correction for the longest sound waves, which phono3py's mesh samples poorly, gives 6% of the conductivity. In grains of 100 nm, whose walls scatter every phonon, it is 1.63 W/(m K), or 96% as much. That includes 0.79 W/(m K) of tunnelling, which was calculated again with the walls' scattering added to the modes' widths. Of the heat in those grains, tunnelling aside, half is carried below 114 cm⁻¹ and nine tenths below 600, and the lowest three branches carry 49%. With tunnelling, the conductivity within such a grain is 1.36 W/(m K) along a, 2.27 along b and 1.29 along c. Tunnelling isn't calculated again for the mean values without four-phonon scattering and with one isotope of each element, but is held at 0.79 W/(m K).", "By the fitted force constants, the lowest optical mode at Γ is 101 cm⁻¹, moving the atoms mostly along b, with 76% of its kinetic energy on Mn and 13% on V; and the lowest mode of the waves that double the cell, at q = (0, 0, 1/2), is 59 cm⁻¹, moving the atoms mostly along b, with 41% of its kinetic energy on Nb, 30% on O and 23% on V. A mode can be low because its atoms are heavy, so these shares needn't show which atom is held most loosely.", "At 600 K its phonons are strongly damped. Heat then also shifts their frequencies, which is left out, and can change the value by a third or more.", "A separate calculation of its harmonic spectrum, by frozen waves, found no imaginary mode at its own wavevectors."]}, "run_times": {"this_property": ["Drawing of randomly displaced supercells: 2 s on 4 vCPUs (AMD EPYC).", "r²SCAN+U single point, 82 runs (spin-polarised): from 16 s (54 atoms, 16 k-points) to 2.5 min (90 atoms, 18 k-points) on 16 vCPUs, summing to 62 min.", "PBEsol+U single point (18 atoms, 54 k-points, spin-polarised): 25 s on 4 vCPUs (Intel Xeon).", "PBEsol+U single point (18 atoms, 200 k-points, spin-polarised): 21 s on 16 vCPUs (Intel Xeon).", "PBEsol+U relaxation (18 atoms, 54 k-points, spin-polarised, 7 steps): 9 s on 16 vCPUs (AMD EPYC).", "PBEsol+U single point with band energies, 3 runs (18 atoms, 200 k-points, spin-polarised): from 14 s (bands at 46 k-points) to 46 s (bands at 30 k-points) on 16 vCPUs, summing to 83 s.", "PBEsol+U DFPT permittivity and Born charges with their ground state (18 atoms, 80 k-points, further k-points of its own for the field's response, spin-polarised): 2.3 min on 16 vCPUs (Intel Xeon).", "phono3py and FourPhonon, phonon Boltzmann transport with three-phonon scattering and randomly sampled four-phonon processes, after a fit of force constants to given forces (9 atoms, 1,050 three-phonon q-points): 6.0 min on 16 vCPUs (AMD EPYC).", "Together these used 19 vCPU-hours."]}}